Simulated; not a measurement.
{"formula": "Ag3Br2F", "space_group": "Cmc2_1", "property": "relaxed structure and formation energy", "method": {"name": "r²SCAN", "program": "dft", "known_error": "On oxides and halides in our tests, it missed measured formation enthalpies by 0.07 eV per atom and volumes by 1% on average. Its competing phases and elements may have used any of our builds. Put on one zero, their energies agreed within 0.13 meV per atom in nine of ten, but about one magnetic run in fifty ended in another state."}, "notes": ["A learned potential took the relaxation's first steps, and DFT finished it. No distortion of lower symmetry was looked for, except any that an order of spins or orbitals brings, so the crystal may be unstable against one.", "The hull is built from a list of measured and predicted phases of these elements, in the same method. Most of those were relaxed by a learned potential and then loosely by DFT, which in a few left the potential's cell as it was.", "In our tests the cohesive energies of 22 transition metals missed by 0.4 eV per atom on average, and a compound carries its elements' errors in proportion.", "A label such as Ag1 counts that element's sites, in the structure's order.", "The formation energy is relative to fcc Ag, solid Br₂ and F₂ molecules.", "Our list of phases has no other structure of this formula, so none was compared.", "r²SCAN puts Cu's and Ag's filled d levels too high, so such a compound's gap is typically 1 to 2 eV too narrow, and can close."], "structure": {"cell": {"a": 12.235, "b": 7.003, "c": 6.048}, "sites": [["Ag", "4a", 0, 0.0604, 0], ["Ag", "8b", 0.143, 0.4726, 0.3816], ["Br", "8b", 0.161, 0.1752, 0.6735], ["F", "4a", 0, 0.3752, 0.1254]], "relaxed_in": "r²SCAN", "before_relaxation": {"source": "a calculated one from the Alexandria database", "space_group": "Cmc2_1", "cell": {"a": 12.631, "b": 7.034, "c": 6.109}, "sites": [["Ag", "4a", 0, 0.0546, 0], ["Ag", "8b", 0.1433, 0.4699, 0.3783], ["Br", "8b", 0.1592, 0.1792, 0.675], ["F", "4a", 0, 0.37, 0.1287]]}}, "values": {"formation_energy_eV_per_atom": -0.682, "energy_above_hull_meV_per_atom": 10, "cohesive_energy_eV_per_atom": 2.71, "band_gap_eV": 0.85, "gap_is_direct": false, "least_direct_gap_eV": 1.18, "density_g_per_cm3": 6.44, "volume_Å3_per_atom": 21.59, "magnetic_order": "none", "dimensions_of_bonding": 3, "is_polar": true, "nearest_neighbours_Å": {"Ag–F": 2.33, "Ag–Br": 2.74}, "neighbours": {"Ag1": "1 F at 2.33 Å, 4 Br (2 at 2.78 and 2 at 2.90 Å) and 2 Ag at 3.14 Å", "Ag2": "2 F at 2.43 and 2.52 Å, 4 Br (3 at 2.74 to 2.90 and 1 at 3.30 Å) and 2 Ag at 3.05 Å [AgF₂Br₄ octahedron, uneven bonds, angles 78 to 105°]", "Br": "6 Ag (5 at 2.74 to 2.90 and 1 at 3.30 Å)", "F": "5 Ag (1 at 2.33, 2 at 2.43 and 2 at 2.52 Å)"}, "lowest_mixture_of_other_formulas": [{"formula": "Ag5Br2F3", "space_group": "C2/m", "share_of_atoms": 0.556, "formation_energy_eV_per_atom": -0.882, "structure_is_from": "Alexandria"}, {"formula": "AgBr", "space_group": "Fm-3m", "share_of_atoms": 0.444, "formation_energy_eV_per_atom": -0.456, "structure_is_from": "the Materials Project"}], "energy_above_that_mixture_meV_per_atom": 10}, "notes_on_the_results": {"notes": ["Through its 4 Br and 1 F, Ag1 shares edges with 6 Ag, and corners with 12 Ag (Ag–F/Br–Ag 99 to 138°). Through its 4 Br and 2 F, Ag2 shares faces with 2 Ag, edges with 5 Ag, and corners with 12 Ag (Ag–F/Br–Ag 99 to 139°).", "The relaxed crystal is itself among the listed phases, one from Alexandria.", "No lower state came from starting with parallel or opposed spins.", "The band gap is indirect, from a point near k = (1, 0.28, 0) to Γ. The least direct gap lies at Γ. Here k is in the reciprocal axes of the conventional cell."]}, "run_times": {"relaxation_and_ground_state": ["The learned potential PET-MAD, first guess at the structure, which DFT may not use (12 atoms): 11 s on 4 vCPUs (AMD EPYC).", "r²SCAN single point, 5 runs (12 atoms): from 9 s (48 k-points, light settings) to 32 s (192 k-points) on 4 vCPUs, summing to 1.8 min.", "r²SCAN relaxation (12 atoms, 64 k-points, 7 steps): 18 s on 4 vCPUs (AMD EPYC).", "r²SCAN single point with band energies (12 atoms, 96 k-points, bands at 115 k-points): 18 s on 16 vCPUs (AMD EPYC).", "r²SCAN single point with band energies (12 atoms, 96 k-points, bands at 11 k-points): 21 s on 4 vCPUs (AMD EPYC).", "Together these used 15 vCPU-minutes."]}}